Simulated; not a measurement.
{"formula": "Ti4ON3", "space_group": "Pm-3m", "property": "surface energy and work function", "of": {"face": "(2 1 0)", "terminations": ["Ti2ON, with Ti2N2 at 0.95 Å beneath it as cut", "Ti2N2, with Ti2ON at 0.95 Å beneath it as cut"]}, "method": {"name": "r²SCAN on a slab", "program": "dft", "known_error": "In our r²SCAN tests, work functions were 0.2 eV too low on average and up to 0.7 (37 faces of 16 crystals), and five elements' mean surface energies within 21% of measurement; compounds' are untested."}, "notes": ["The surface stress is rough: in our test on one face of a metal, it went from 0.8 to 1.9 N/m with the mesh and the thickness.", "The cut breaks 22.4 Ti–N (2.12 Å) and 7.5 Ti–O (2.12 Å) bonds per nm², for the two new faces together.", "The slab's two sides differ, so its energy and stress are their means, and any pair of numbers is in the order of the terminations.", "The slab is bare and stoichiometric. A learned potential (PET-OMat) chose its cut and starting positions, from which r²SCAN relaxed it, with its middle held. A reconstruction may have been missed, and no other thickness was tried."], "values": {"mean_surface_energy_J_per_m2": 2.11, "work_function_eV": [2.54, 2.92], "mean_tensile_surface_stress_averaged_over_directions_N_per_m": 2.0, "outer_atoms_move_out_from_slab_middle_A": [{"Ti": -0.21, "N": -0.02, "O": 0.02}, {"Ti": -0.21, "N": -0.02}]}, "structure": {"cell": {"a": 4.238}, "sites": [["Ti", "1a", 0, 0, 0], ["Ti", "3c", 0, 0.5, 0.5], ["O", "1b", 0.5, 0.5, 0.5], ["N", "3d", 0.5, 0, 0]], "relaxed_in": "r²SCAN", "starting_structure": "an ordered model of a disordered alloy, made by putting other elements into a structure from the Materials Project or the Crystallography Open Database and relaxing it with the learned potential PET-OMat", "slab": {"atoms": 48, "thickness_A": 11.4, "surface_cell": {"a": 4.24, "b": 9.48, "gamma": 90.0}}}, "ground_state": {"method": "r²SCAN", "program": "dft", "energy_above_hull_meV_per_atom": 59, "magnetic_order": "none"}, "notes_on_the_results": {"notes": ["Another cut of this face gives 2.15 J/m², as the mean of its two sides."]}, "run_times": {"this_property": ["The learned potential PET-OMat, first guess at the structure, which DFT may not use (8 atoms): 8 s on 4 vCPUs (Intel Xeon).", "The learned potential PET-OMat, screening and relaxations of candidate slabs, 3 runs (at most 112 atoms): from 31 s (1 face) to 43 s (7 faces) on 16 vCPUs, summing to 1.9 min.", "r²SCAN relaxation in a fixed cell, 4 runs (cell with vacuum): from 14 s (24 atoms, 81 k-points, 5 steps) to 93 s (48 atoms, 36 k-points, 7 steps) on 16 vCPUs (AMD EPYC), summing to 3.8 min.", "r²SCAN single point, 4 runs (cell with vacuum): from 16 s (24 atoms, 169 k-points) to 83 s (48 atoms, 78 k-points) on 16 vCPUs (AMD EPYC), summing to 3.7 min.", "r²SCAN single point, 3 runs (8 atoms): from 17 s (2,704 k-points) to 40 s (2,730 k-points) on 4 vCPUs (AMD EPYC), summing to 97 s.", "Together these used 2.6 vCPU-hours.", "These runs were for 4 cuts of its faces together."]}}